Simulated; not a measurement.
{"formula": "Ba2CoGe2O7", "space_group": "P-42_1m", "property": "magnetic ground state among collinear orders", "method": {"name": "r²SCAN+U (U = 2.3 eV on Co)", "program": "dft", "known_error": "On oxides and halides with a U in our tests, it told rightly whether a magnet has a net moment or is an antiferromagnet in 158 of 184, missed measured ordered moments by 0.3 μB on average, and gave an order to 10 of 11 that really have none."}, "notes": ["The moments are spins alone, and a site's is that within a sphere whose radius is about 0.4 of its atom's shortest bond.", "A label such as O3 counts that element's sites, in the structure's order.", "In our tests on oxides, the gap in r²SCAN with a U missed measured ones by 0.5 eV on average, and was about as often too wide as too narrow."], "caution": "Some of these results are doubtful; see the notes after them.", "structure": {"cell": {"a": 8.398, "c": 5.565}, "sites": [["Ba", "4e", 0.1653, 0.6653, 0.4923], ["Co", "2a", 0, 0, 0], ["Ge", "4e", 0.3592, 0.8592, 0.0396], ["O", "2c", 0, 0.5, 0.8412], ["O", "4e", 0.3615, 0.8615, 0.7298], ["O", "8f", 0.0795, 0.1843, 0.8123]], "relaxed_in": "r²SCAN+U (U = 2.3 eV on Co)", "starting_structure": "a measured one from the Crystallography Open Database"}, "values": {"magnetic_order": "antiferromagnetic", "kind_of_order_is_decided_in_this_method": true, "net_moment_μB_per_formula_unit": 0.0, "site_moments_μB": {"Co": [2.52, -2.52], "O3": [0.04, -0.04]}, "list_of_orders": [{"order": "the ground state's order (spins opposed in none of the Co–Co pairs at 5.56 Å and all at 5.94 Å)", "energy_meV_per_magnetic_atom": -3.0}, {"order": "spins opposed in all of the Co–Co pairs at 5.56 Å and all at 5.94 Å", "energy_meV_per_magnetic_atom": -2.9}, {"order": "spins opposed in none of the Co–Co pairs at 5.56 Å and half at 5.94 Å", "energy_meV_per_magnetic_atom": -1.6}, {"order": "spins opposed in all of the Co–Co pairs at 5.56 Å and half at 5.94 Å", "energy_meV_per_magnetic_atom": -1.5}, {"order": "parallel spins", "energy_meV_per_magnetic_atom": 0}]}, "measured": ["The measured magnetic order is antiferromagnetic, with neighbours antiparallel in the plane and parallel along c, at 3.5 K, by neutron diffraction, on a single crystal (Zheludev et al., arXiv:cond-mat/0302592, 2003).", "The measured ordered moment of its Co atoms is 2.81 μB, extrapolated to 0 K, by neutron diffraction, on a single crystal (Hutanu et al., arXiv:1401.4517, 2014).", "A real order can be non-collinear, or repeat over a longer distance than any of the few arrangements that are calculated.", "An ordered moment that is measured by neutrons includes the orbital part, and in an antiferromagnet is lowered by zero-point fluctuations of the spins, while a calculated one is the spin within a sphere.", "Measured: saturation moment per atom 0.2583 μB (in a saturating field, along c, 0.5 K, pulsed-field magnetization)."], "ground_state": {"method": "r²SCAN+U", "program": "dft", "energy_above_hull_meV_per_atom": 0}, "notes_on_the_results": {"notes": ["By their coarse meshes of k-points, the list's energies can be several meV off.", "Spins are parallel out to 5.56 Å, and opposed in all of the Co–Co pairs at 5.94 Å and in all at 8.14 Å. The spins form alternating (100) layers, 4.2 Å apart.", "This is the lowest state found from seven collinear starts. The list's distances and energies, per Co, are from rougher runs with fewer k-points, on the structure relaxed from parallel spins. With the full k-points, and relaxed only where that promised a gain, this state lies 3.0 meV per Co below parallel spins. Relaxing this order promised next to no gain, so its structure is the one to which the parallel start relaxed. The list leaves out further states, from +0.1 up.", "The electrons with a U may settle in several states, and this is the lowest that a search found in this cell."]}}